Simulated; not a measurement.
{"formula": "MnPd2F8", "space_group": "C2/c", "property": "electric field gradients and quadrupole couplings", "method": {"name": "r²SCAN+U (U = 1.7 eV on Mn)", "program": "dft", "known_error": "In our tests on 74 crystals, none a known magnet or with a U, 83 quadrupole couplings lay typically 10% from the measured ones, but small ones can be far off, and in four salts with nearly degenerate d orbitals Fe's Mössbauer splittings were mostly 1.6 to 3 times too large."}, "notes": ["The gradients are for atoms at rest. Vzz is the tensor's principal value of largest size. A coupling is the size of eQVzz/h, for the isotope's tabulated quadrupole moment Q (Stone, IAEA, INDC(NDS)-0833, 2021). A site's number counts its element's sites in the structure's order.", "The remaining notes are on the crystal's structure and ground state.", "r²SCAN+U can choose the wrong magnetic order, or give one to a crystal that really has none."], "caution": "The crystal's structure or ground state is in some doubt; see the notes after the results.", "structure": {"cell": {"a": 10.392, "b": 8.447, "c": 7.42, "beta": 110.6}, "sites": [["Mn", "4e", 0, 0.1664, 0.25], ["Pd", "8f", 0.134, 0.4924, 0.5857], ["F", "8f", 0.1215, 0.2728, 0.5069], ["F", "8f", 0.1297, 0.0135, 0.2912], ["F", "8f", 0.1377, 0.4158, 0.8404], ["F", "8f", 0.138, 0.2905, 0.1716]], "relaxed_in": "r²SCAN+U (U = 1.7 eV on Mn)", "starting_structure": "a calculated one from the Alexandria database"}, "values": {"sites": {"Mn": {"Vzz_1e21_V_per_m2": -5.47, "asymmetry": 0.43, "Vzz_axis": "at 86° to its shortest bond (to F)", "isotope": "55Mn", "quadrupole_coupling_size_MHz": 43.6, "highest_NQR_line_MHz": 12.6}, "Pd": {"Vzz_1e21_V_per_m2": null}, "F1": {"Vzz_1e21_V_per_m2": 20.1, "asymmetry": 0.3}, "F2": {"Vzz_1e21_V_per_m2": 15.1, "asymmetry": 0.13}, "F3": {"Vzz_1e21_V_per_m2": 20.6, "asymmetry": 0.5}, "F4": {"Vzz_1e21_V_per_m2": 18.3, "asymmetry": 0.44}}}, "ground_state": {"method": "r²SCAN+U", "program": "dft", "energy_above_hull_meV_per_atom": 113, "magnetic_order": "antiferromagnetic"}, "notes_on_the_results": {"notes": ["In 10²¹ V/m², Vzz comes out as −16.2 (asymmetry 0.26) at Pd. That isn't given as a value, since it's what is left of large parts that cancel, on which our codes have disagreed.", "By Löwdin's projections, Mn's d orbitals hold 4.88 electrons, and dxy + dx²−y² − (dxz + dyz)/2 − dz² is −0.46, with z along the axis of Vzz. These counts move charge from anions to cations, so they compare only between sites with like neighbours, and to about 0.03 electron. A positive imbalance makes Vzz more positive, but uneven p orbitals, which aren't counted, often outweigh it.", "The gradients are those of the magnetic state, whose order, uneven filling of the orbitals or slight distortion can give a site a gradient or an asymmetry that the structure's symmetry forbids. Where it makes a site's atoms differ, the largest is given. Vzz runs from −16.2 to −14.6 at Pd. An NQR line leaves out the hyperfine field of that order, which would split it.", "The remaining notes are on the crystal's structure and ground state.", "In its magnetic order, a distortion shifts atoms by up to 0.02 Å, which is averaged out in the structure that is given.", "The electrons with a U may settle in several states, and this is the lowest that a search found in this cell.", "The crystal has moments on Pd, which has no U, and in our tests on such compounds the gap in r²SCAN+U was typically a third of HSE06's."]}, "run_times": {"this_property": ["r²SCAN+U single point with electric field gradients (44 atoms, 80 k-points, spin-polarised): 2.5 min on 16 vCPUs (AMD EPYC).", "r²SCAN+U single point (44 atoms, 80 k-points, spin-polarised): 3.5 min on 16 vCPUs (AMD EPYC).", "Together these used 95 vCPU-minutes."]}}